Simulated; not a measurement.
{"series": "Substitutes for Ga, and its vacancy, at the threading edge (a-type) dislocation (5/7 ring) in GaN", "what_changes": "the defect", "about": "These values are gathered from the members' own records, and the series may have further members that aren't given here. A pair of members is compared in the methods that have both. The methods disagree on it if two put it in opposite orders, each by more than any stated margin, and it's otherwise too close to tell if one is within that margin. Signs are counted likewise. A percentage is null where the mean size is within the margin. Agreement between methods doesn't show that they're right.", "quantities": [{"quantity": "the binding energy at the best place found, with the Fermi level at mid-gap unless a note says otherwise, in eV (positive for attraction)", "methods_and_checks": ["Plane-wave PAW DFT, on periodic arrays of dislocations 1 to 4 nm apart. r²SCAN relaxed the structures, and the other methods are single points. This kind of calculation missed its small check against measurements. In Si, r²SCAN binds neutral O 44% and neutral B 90% more strongly than measured, and neutral Au 53% more weakly, though measurements average over sites. A weaker check of sites, mostly against images of nitride alloys, passed with 9 of 10: in eight cases in GaN, AlN and diamond (four from one experiment) r²SCAN puts the solute on the observed side of the core, as its size alone would, and in GaN it picks the dislocation that gathers more Al, but not the one that gathers more Mg. Binding energies in other hosts, and the charge levels, are unchecked."], "members": [{"member": "vacancy", "note": "Its charge is +1 at the core and −1 in the perfect crystal. Its Fermi level is 51% of the way up the gap.", "r²SCAN": 5.15, "HSE06": 5.71, "dielectric-dependent r²SCAN hybrid": 5.22}, {"member": "Li", "note": "Its charge is 0 at the core and −2 in the perfect crystal. Its Fermi level is 51% of the way up the gap.", "r²SCAN": 2.54, "HSE06": 2.99, "dielectric-dependent r²SCAN hybrid": 2.85}, {"member": "Be", "note": "Its charge is +1 at the core and −1 in the perfect crystal. Its Fermi level is 51% of the way up the gap.", "r²SCAN": 1.67, "HSE06": 2.07, "dielectric-dependent r²SCAN hybrid": 1.97}, {"member": "B", "note": "Its Fermi level is 51% of the way up the gap.", "r²SCAN": 2.74, "HSE06": 2.78, "dielectric-dependent r²SCAN hybrid": 3.04}, {"member": "Na", "note": "Its charge is +1 at the core and −2 in the perfect crystal. Its Fermi level is 51% of the way up the gap.", "r²SCAN": 2.17, "HSE06": 2.6, "dielectric-dependent r²SCAN hybrid": 2.43}, {"member": "Mg", "note": "Its charge is 0 at the core and −1 in the perfect crystal. Its Fermi level is 51% of the way up the gap. Its record lists doubts.", "r²SCAN": 0.9, "HSE06": 0.99, "dielectric-dependent r²SCAN hybrid": 1.03}, {"member": "Al", "note": "Its Fermi level is 51% of the way up the gap.", "r²SCAN": 0.18, "HSE06": 0.19, "dielectric-dependent r²SCAN hybrid": 0.18}, {"member": "Si", "note": "Its charge is +1 at the core and +1 in the perfect crystal. Its Fermi level is 51% of the way up the gap.", "r²SCAN": 0.91, "HSE06": 0.83, "dielectric-dependent r²SCAN hybrid": 1.0}, {"member": "Ca", "note": "Its charge is 0 at the core and −1 in the perfect crystal. Its Fermi level is 51% of the way up the gap.", "r²SCAN": 2.09, "HSE06": 2.19, "dielectric-dependent r²SCAN hybrid": 2.28}, {"member": "Sc", "note": "Its Fermi level is 51% of the way up the gap.", "r²SCAN": 1.0, "HSE06": 0.99, "dielectric-dependent r²SCAN hybrid": 1.06}, {"member": "Ti", "note": "Its charge is +1 at the core and +1 in the perfect crystal. Its Fermi level is 51% of the way up the gap. Its record lists doubts.", "r²SCAN": 0.39, "HSE06": 0.27, "dielectric-dependent r²SCAN hybrid": 0.43}, {"member": "Cr", "note": "Its charge is 0 at the core and +1 in the perfect crystal. Its Fermi level is 51% of the way up the gap.", "r²SCAN": 0.88, "HSE06": 0.52, "dielectric-dependent r²SCAN hybrid": 0.69}, {"member": "Mn", "note": "Its charge is +1 at the core and −1 in the perfect crystal. Its Fermi level is 51% of the way up the gap.", "r²SCAN": 1.46, "HSE06": 1.15, "dielectric-dependent r²SCAN hybrid": 0.95}, {"member": "Fe", "note": "Its charge is +1 at the core and 0 in the perfect crystal. Its Fermi level is 51% of the way up the gap.", "r²SCAN": 0.98, "HSE06": 1.05, "dielectric-dependent r²SCAN hybrid": 0.91}, {"member": "Co", "note": "Its charge is +1 at the core and −1 in the perfect crystal. Its Fermi level is 51% of the way up the gap. Its record lists doubts.", "r²SCAN": 1.83, "HSE06": 1.72, "dielectric-dependent r²SCAN hybrid": 1.56}, {"member": "Ni", "note": "Its charge is +1 at the core and 0 in the perfect crystal. Its Fermi level is 51% of the way up the gap.", "r²SCAN": 1.92, "HSE06": 2.08, "dielectric-dependent r²SCAN hybrid": 1.85}, {"member": "Cu", "note": "Its charge is 0 at the core and −1 in the perfect crystal. Its Fermi level is 51% of the way up the gap.", "r²SCAN": 2.5, "HSE06": 2.55, "dielectric-dependent r²SCAN hybrid": 2.39}, {"member": "Zn", "note": "Its charge is +1 at the core and −1 in the perfect crystal. Its Fermi level is 51% of the way up the gap.", "r²SCAN": 1.07, "HSE06": 1.35, "dielectric-dependent r²SCAN hybrid": 1.22}, {"member": "Ge", "note": "Its charge is +1 at the core and +1 in the perfect crystal. Its Fermi level is 51% of the way up the gap.", "r²SCAN": 0.83, "HSE06": 0.83, "dielectric-dependent r²SCAN hybrid": 0.86}, {"member": "Y", "note": "Its Fermi level is 51% of the way up the gap.", "r²SCAN": 1.83, "HSE06": 1.82, "dielectric-dependent r²SCAN hybrid": 1.94}, {"member": "Cd", "note": "Its charge is 0 at the core and −1 in the perfect crystal. Its Fermi level is 51% of the way up the gap.", "r²SCAN": 1.47, "HSE06": 1.57, "dielectric-dependent r²SCAN hybrid": 1.62}, {"member": "In", "note": "Its Fermi level is 51% of the way up the gap. Its record lists doubts.", "r²SCAN": 0.97, "HSE06": 0.95, "dielectric-dependent r²SCAN hybrid": 1.0}, {"member": "Sn", "note": "Its charge is +1 at the core and +1 in the perfect crystal. Its Fermi level is 51% of the way up the gap.", "r²SCAN": 0.6, "HSE06": 0.56, "dielectric-dependent r²SCAN hybrid": 0.61}], "agreement": {"margin": 0.03, "all methods": {"on_each_member's_sign": {"agree": 23, "disagree": 0}, "on_each_pair's_order": {"agree": 225, "disagree": 19, "too_close_to_tell": 9}}, "HSE06 against r²SCAN": {"on_each_member's_sign": {"agree": 23, "disagree": 0}, "on_each_pair's_order": {"agree": 234, "disagree": 8, "too_close_to_tell": 11}, "mean_difference": 0.073, "mean_absolute_difference_as_percent_of_the_mean_size": 10.5, "mean_absolute_difference_in_changes_between_members_as_percent_of_their_mean_size": 23.2}, "dielectric-dependent r²SCAN hybrid against r²SCAN": {"on_each_member's_sign": {"agree": 23, "disagree": 0}, "on_each_pair's_order": {"agree": 228, "disagree": 13, "too_close_to_tell": 12}, "mean_difference": 0.0439, "mean_absolute_difference_as_percent_of_the_mean_size": 9.6, "mean_absolute_difference_in_changes_between_members_as_percent_of_their_mean_size": 19.5}}}]}